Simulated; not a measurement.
{"material": "amorphous Sb₁₁Te₈₉", "family": "selector and phase-change alloys", "design": {"base": "Te", "second": "Sb", "second_percent": 11, "third": null, "third_percent": 0, "fourth": null, "fourth_percent": 0}, "nominal_atomic_percent": {"Sb": 11.0, "Te": 89.0}, "method": "A learned potential (a NEP) made 4 melts of about 100 atoms at 1400 K. The DFT code then cooled them on r²SCAN+rVV10's own forces, from 1200 to 300 K at 14 K/ps under 0.3 GPa, at Γ, with large-core PAW datasets, a cutoff of 300 eV, a smearing of 0.15 eV, steps of 12 fs and a loose convergence of the electrons. It then relaxed the atoms and the volume at 0 K, with its usual datasets. The load was chosen to bring six trial glasses near their measured densities when a learned potential cooled them. So fast a quench leaves more disorder than a real glass has, and the composition may really crystallise or unmix. The DFT code calculated the cells in r²SCAN+rVV10 at Γ, without spin. A cell counts as relaxed if no force is over 0.15 eV/Å. A learned potential proposes how the ions follow a strain or a field, and directions in which it slides are pinned. That can leave one cell's modulus a fifth too high. The moduli are Voigt's averages, an upper bound. Neighbours are counted within 0.4 Å of the sum of their covalent radii but not across four-membered rings, and their means are over the atoms. The mean bond length averages each kind of bond's median. The formation energy is from the elements' crystals, in the same build and at the same cutoff but on their own k-meshes, with no correction. The electrons' responses are plain r²SCAN's. ε∞ and the Born charges are by perturbation theory, on a shifted 2×2×2 mesh. The spectrum is the DFT code's, of independent electrons on a 2×2×2 mesh, with the empty bands raised by HSE06's shift. Tauc's line is fitted where α is 100,000 to 400,000 per cm. The index is at 1550 nm, from that spectrum alone. The index leaves out the defects' absorption, below the Tauc gap or under 0.25 eV in r²SCAN. From that cut up to the foot of the range of Tauc's fit, or to 0.2 eV above the cut if that is higher, ε₂ is capped by a curve of Tauc's form, (1 − cut/E)², which is scaled to meet the spectrum there, so that ε₂ falls to zero with no step. That shape is a choice. The index's standard error holds the cut and the cap still. A nearly gapless cell's index can be a fifth from the others'. The gap between a cell's HSE06 levels is left out where its gap at Γ in r²SCAN+rVV10 is under 0.25 eV, as such a cell may have a lower state with spin. In plain r²SCAN the mean gap of the cells whose HSE06 gaps are given is 0.54 eV at Γ, but 0.33 eV on the spectrum's mesh, so a gap at Γ can overstate a cell's band gap.", "check_against_measurements": "None of these values has been checked against measurements.", "density_g_per_cm3": {"mean": 5.683, "standard_error": 0.026, "cells": 4}, "youngs_modulus_gpa": null, "refractive_index": {"mean": 4.82, "standard_error": 0.067, "cells": 4}, "static_dielectric_constant": {"mean": 38.294, "standard_error": 0.614, "cells": 2}, "tauc_gap_ev": {"mean": 0.659, "standard_error": 0.051, "cells": 4}, "mean_coordination": {"mean": 2.323, "standard_error": 0.024, "cells": 4}, "mean_bond_length_angstrom": {"mean": 2.835, "standard_error": 0.009, "cells": 4}, "formation_energy_ev_per_atom": {"mean": 0.091, "standard_error": 0.001, "cells": 4}, "reuss_lower_bound_on_youngs_modulus_gpa": null, "neighbours": {"Sb": {"Te": {"number": 3.205, "median_distance_angstrom": 2.862}}, "Te": {"Sb": {"number": 0.394, "median_distance_angstrom": 2.862}, "Te": {"number": 1.821, "median_distance_angstrom": 2.823}}}, "spectrum": {"note": "Near and below the gap it includes the defect states that so fast a quench leaves. There one cell's transition can dominate, and so coarse a mesh can exaggerate it.", "photon_energy_ev": [0.2, 0.7, 1.2, 1.7, 2.2, 2.7, 3.2, 3.7], "epsilon_2": [0.0, 3.695, 11.106, 18.886, 21.543, 20.097, 16.508, 12.27]}, "each_cells_hse06_gap_between_levels_at_gamma_ev": [0.618, 0.68, null, 1.053], "hse06_shift_of_the_spectrum_ev": 0.29, "each_cells_refractive_index": [4.831, 4.916, 4.907, 4.622], "notes_on_the_results": {"why_null": "Values of youngs_modulus_gpa and reuss_lower_bound_on_youngs_modulus_gpa that aren't known to be sound are left out.", "remarks": ["Cell 1 gave no response to a field. Its gap in r²SCAN is under 0.25 eV, at Γ or on a 2×2×2 mesh, which is too narrow for a response to a field.", "Cell 3 gave no response to a field. Its gap in r²SCAN is under 0.25 eV, at Γ or on a 2×2×2 mesh, which is too narrow for a response to a field.", "HSE06's highest filled and lowest empty levels at Γ may be a defect's.", "HSE06's shift is how much further apart it puts the six levels on each side of the gap, on average, than r²SCAN does.", "Tauc's line is fitted to the cells' mean r²SCAN spectrum of independent electrons, raised by HSE06's shift, where α is 100,000 to 400,000 cm⁻¹.", "The cells that have a spectrum have a mean density of 5.683 g/cm³.", "These cells' mean spectrum absorbs at the index's wavelength (α is about 30,000 cm⁻¹, before any cap), so that figure is the real part.", "The index depends on the place and the shape of its cut. With a linear ramp from 0.2 eV below the cut to 0.2 eV above it, in place of the cap, it would be 4.785."]}, "run_times": ["melt and quench on a learned NEP in LAMMPS, and an anneal on PET-MAD-S 1.6, of which only 4 hot melts are used here, 6 runs (97 to 104 atoms): 1,026 to 1,407 s each on 4 vCPUs (AMD EPYC).", "r²SCAN+rVV10 dynamics in the DFT code, for one of a quench's four stages, 16 runs (97 to 104 atoms): 173 to 314 s each on one H100.", "r²SCAN+rVV10 relaxation, 4 runs (97 to 104 atoms): 241 to 562 s each on 8 vCPUs (AMD EPYC, Intel Xeon).", "r²SCAN optical spectrum and HSE06 levels in the DFT code, 4 runs (97 to 104 atoms): 140 to 240 s each on 16 vCPUs (AMD EPYC).", "r²SCAN+rVV10 elastic constants in the DFT code, with the ions' moves proposed by the learned potential PET-MAD-S 1.6, 4 runs (97 to 104 atoms): 266 to 599 s each on 16 vCPUs (AMD EPYC, Intel Xeon).", "r²SCAN response to a field in the DFT code, 2 runs (97 to 98 atoms): 33 to 38 s each on one H100.", "r²SCAN+rVV10 force constants in the DFT code, along moves proposed by the learned potential PET-MAD-S 1.6, 2 runs (97 to 98 atoms): 180 to 393 s each on 16 vCPUs (Intel Xeon)."]}